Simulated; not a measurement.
{"formula": "V3Ru4Ge", "space_group": "Pmmm", "property": "magnetic ground state among collinear orders", "method": {"name": "r²SCAN", "program": "dft", "known_error": "On metals of V to Ni other than oxides and halides in our tests, it told rightly whether a magnet has a net moment or is an antiferromagnet in 82 of 96, made strong magnets' net moments 14% too large on average, and gave moments to 13 of 22 that have no magnetic order. Its competing phases and elements may have used any of our builds. Put on one zero, their energies agreed within 0.13 meV per atom in nine of ten, but about one magnetic run in fifty ended in another state."}, "notes": ["The moments are spins alone, and a site's is that within a sphere whose radius is about 0.4 of its atom's shortest bond.", "A label such as V1 counts that element's sites, in the structure's order.", "The polarisation is averaged over about 0.1 eV.", "Moments that are too large can reverse the polarisation's sign, as they do in iron.", "In our tests r²SCAN made most magnetic metals' net moments too large, a few by over half. A weak moment can be several times too large, and even a large one may not be real."], "caution": "Some of these results are doubtful; see the notes after them.", "values": {"magnetic_order": "ferromagnetic", "kind_of_order_is_decided_in_this_method": true, "net_moment_μB_per_formula_unit": 2.23, "magnetisation_T": 0.24, "site_moments_μB": {"V1": 0.9, "V2": 0.77, "Ru1": -0.14, "Ru2": -0.14, "Ru3": -0.08}, "spin_polarisation_at_fermi_level_percent": 72, "list_of_orders": [{"order": "parallel spins", "energy_meV_per_magnetic_atom": 0}, {"order": "spins opposed in none of the V1–V2 pairs at 2.96 Å, none of the V1–V1 pairs at 3.01 Å, none of the V2–V2 pairs at 4.16 Å and all at 4.31 Å", "energy_meV_per_magnetic_atom": 7.2}, {"order": "spins opposed in half of the V1–V2 pairs at 2.96 Å, none of the V1–V1 pairs at 3.01 Å, all of the V2–V2 pairs at 4.16 Å and all at 4.31 Å", "energy_meV_per_magnetic_atom": 22}, {"order": "spins opposed in all of the V1–V2 pairs at 2.96 Å, none of the V1–V1 pairs at 3.01 Å, none of the V2–V2 pairs at 4.16 Å and none at 4.31 Å (0.6 μB on V)", "energy_meV_per_magnetic_atom": 23}]}, "structure": {"cell": {"a": 3.004, "b": 4.213, "c": 8.475}, "sites": [["V", "1a", 0, 0, 0], ["V", "2r", 0, 0.5, 0.2454], ["Ru", "1f", 0.5, 0.5, 0], ["Ru", "1h", 0.5, 0.5, 0.5], ["Ru", "2s", 0.5, 0, 0.2534], ["Ge", "1c", 0, 0, 0.5]], "relaxed_in": "r²SCAN", "starting_structure": "a calculated one from the Alexandria database"}, "ground_state": {"method": "r²SCAN", "program": "dft", "energy_above_hull_meV_per_atom": 39}, "notes_on_the_results": {"notes": ["By their coarse meshes of k-points, the list's energies can be several meV off.", "Another structure of this formula, one built by analogy with a form of V₃Ru₄Si, in space group R-3m, lies 37 meV per atom below the crystal.", "This is the lowest state found from 16 collinear starts. The list's distances and energies, per V, are from rougher runs with fewer k-points, on the structure relaxed from parallel spins. With the two compared states relaxed and with the full k-points, the best other state lies 6.9 meV per V higher. The list leaves out further states, from +22 up."]}}